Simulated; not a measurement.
{"formula": "C8H10Mn3N8O10", "space_group": "P2_1/c", "property": "effective masses", "method": {"name": "r²SCAN+rVV10 without spin–orbit coupling or phonons, as the bare bands' conductivity masses, averaged over each edge's carriers at 300 K", "program": "The DFT code and BoltzTraP2 26.3.1"}, "notes": ["A carrier's mass is the harmonic mean over directions.", "The distance to the next band is the least at one k-point, among the states within 0.1 eV of the edge.", "The moments are held in their order, which a real crystal may have lost at 300 K. Another order, even of nearly the same energy, can halve or double a heavy mass.", "Values are capped at 50 mₑ. A heavier mass is only rough, and the interpolation's noise can make it far too light.", "Coordinates of k are in the reciprocal axes of the conventional cell.", "The remaining notes are on the crystal's structure and ground state.", "Without a U, the gap in r²SCAN+rVV10 of a compound with moments on an open d shell can be several times too narrow.", "r²SCAN+rVV10 can choose the wrong magnetic order, or give one to a crystal that really has none."], "caution": "Some of these results are doubtful; see the notes after them.", "values": {"electron_mass_mₑ": 12, "electron_masses_by_direction_mₑ": {"along b": 7.8, "at 23° from [101]": 12, "at 7° from [10−1]": 26}, "electron_density_of_states_mass_mₑ": 10, "effective_density_of_conduction_states_at_300_K_per_cm3": 8.5e+20, "conduction_bottom_at": "zone-boundary point k = (0.5, 0, 0)", "distance_to_the_next_conduction_band_of_its_spin_eV": 0.0, "hole_mass_mₑ": "over 50", "hole_masses_by_direction_mₑ": {"at 3° from the normal to the ab plane": "over 50", "at 3° from a": "over 50", "along b": "over 50"}, "hole_density_of_states_mass_mₑ": 16, "effective_density_of_valence_states_at_300_K_per_cm3": 1.6e+21, "valence_top_at": "zone-boundary point k = (0, 0.5, 0)", "distance_to_the_next_valence_band_of_its_spin_eV": 0.45}, "structure": {"cell": {"a": 11.999, "b": 9.378, "c": 6.931, "beta": 97.44}, "sites": [["Mn", "2a", 0, 0, 0], ["Mn", "4e", 0.3829, 0.0068, 0.6257], ["C", "4e", 0.222, 0.0472, 0.2427], ["C", "4e", 0.2313, 0.6027, 0.6786], ["C", "4e", 0.3083, 0.7138, 0.7194], ["C", "4e", 0.4214, 0.7292, 0.8272], ["O", "4e", 0.1384, 0.1172, 0.1679], ["O", "4e", 0.2956, 0.0975, 0.3737], ["O", "4e", 0.3548, 0.1286, 0.8725], ["O", "4e", 0.4679, 0.6214, 0.9143], ["O", "4e", 0.4671, 0.6494, 0.3302], ["N", "4e", 0.0573, 0.0773, 0.7249], ["N", "4e", 0.1407, 0.6601, 0.5705], ["N", "4e", 0.1582, 0.7021, 0.0475], ["N", "4e", 0.2593, 0.6679, 0.1361], ["H", "4e", -0.0102, 0.1062, 0.6275], ["H", "4e", 0.1004, 0.0019, 0.6597], ["H", "4e", 0.1065, 0.1662, 0.7432], ["H", "4e", 0.3254, 0.2272, 0.8648], ["H", "4e", 0.4157, 0.1299, 0.9821]], "relaxed_in": "r²SCAN+rVV10", "starting_structure": "a measured one from the Crystallography Open Database"}, "ground_state": {"method": "r²SCAN+rVV10", "program": "dft", "energy_above_hull_meV_per_atom": 143, "magnetic_order": "antiferromagnetic", "kind_of_order_is_decided_in_this_method": false}, "notes_on_the_results": {"notes": ["The valence band comes within 0.02 eV of its top at the zone-boundary point k = (0.5, 0, 0) too.", "Holes, whose edge lies at the zone-boundary point k = (0, 0.5, 0): 67 mₑ at 3° from the normal to the ab plane, 410 at 3° from a and 440 along b, with a harmonic mean of 150. Their band comes within 0.02 eV of that edge at the zone-boundary point k = (0.5, 0, 0), where the gap counts as direct. Their density-of-states mass, with all bands and valleys, is 15.8 mₑ. At the edge's own wavevector, the next band of its spin lies 0.49 eV lower. Among the states within 0.1 eV of the edge, that vertical distance falls to about 0.45 eV.", "The gap of these bands, 1.30 eV, is well under HSE06's, 2.95, so their edges may be other states than the real ones, or have other shapes.", "The remaining notes are on the crystal's structure and ground state.", "Its volume ends 8% smaller than in the measured structure from which it began.", "The magnetic order is undecided, since the lowest states are too close to rank with confidence.", "The gap depends on the order: in r²SCAN+rVV10 and on the same k-points, another state, with a net moment of 5.0 μB per formula unit, has a gap that is 0.06 eV narrower."], "on_the_method": {"known_error": "We have no test on magnets or on bands as narrow as its electrons' and holes', whose masses depend strongly on the functional, and whose real carriers often hop as small polarons."}}, "run_times": {"this_property": ["r²SCAN+rVV10 single point with band energies, 6 runs (78 atoms, 60 k-points, spin-polarised): from 59 s (bands at 7 k-points) to 4.3 min (bands at 320 k-points) on 16 vCPUs (AMD EPYC), summing to 15 min.", "BoltzTraP2, band interpolation and Boltzmann transport (78 atoms, 12 bands, 262 irreducible k-points): 5 s on 4 vCPUs (AMD EPYC).", "Together these used 4.0 vCPU-hours."]}}